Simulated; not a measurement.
{"formula": "CaMg2MoN4", "space_group": "Pmn2_1", "property": "electronic permittivity and Born charges", "method": {"name": "HSE06 perturbation theory, with the ions held, on the structure from r²SCAN", "program": "dft", "known_error": "In our tests of HSE06 on 19 crystals without moments, the electronic permittivity was typically 2% from the measured one, and at worst 35% too low."}, "notes": ["The indices and the reflectance, at normal incidence, hold well below the gap and above the vibrations, and the polarisability is by Clausius and Mossotti's relation. A single permittivity is a mean over directions, and the single index and the reflectance follow from the mean electronic permittivity. The principal indices are listed lowest first, and the birefringence is their spread.", "Tensors have x along a and y in the plane of a and b, and a Born tensor is that of the atom at its site's listed position, with a row for each direction of the field. An element's sites are numbered in the structure's order.", "The structure's stability wasn't tested in HSE06.", "The remaining notes are on the crystal's structure and ground state.", "The gap in r²SCAN is typically 20 to 30% too narrow, by our tests."], "structure": {"cell": {"a": 7.186, "b": 5.843, "c": 5.317}, "sites": [["Ca", "2a", 0, 0.1676, 0], ["Mg", "4b", 0.2464, 0.3306, 0.4831], ["Mo", "2a", 0, 0.8128, 0.4731], ["N", "2a", 0, 0.1317, 0.5379], ["N", "2a", 0, 0.7837, 0.1267], ["N", "4b", 0.2117, 0.6689, 0.5936]], "relaxed_in": "r²SCAN", "starting_structure": "a calculated one from the Alexandria database"}, "values": {"electronic_permittivity": 4.74, "refractive_index": 2.18, "principal_refractive_indices": [2.146, 2.186, 2.198], "birefringence": 0.053, "reflectance_below_the_gap": 0.137, "electronic_polarisability_Å3_per_formula_unit": 14.8, "electronic_permittivity_tensor": [[4.78, 0, 0], [0, 4.6, 0], [0, 0, 4.83]], "born_charges_e": [{"site": "Ca", "mean": 2.35, "tensor": [[2.75, 0, 0], [0, 1.96, -0.06], [0, -0.41, 2.34]]}, {"site": "Mg", "mean": 2.14, "tensor": [[1.92, -0.33, -0.32], [0.32, 2.35, 0.14], [0.45, -0.25, 2.16]]}, {"site": "Mo", "mean": 3.5, "tensor": [[3.71, 0, 0], [0, 3.13, -0.21], [0, -0.23, 3.68]]}, {"site": "N1", "mean": -2.44, "tensor": [[-1.55, 0, 0], [0, -3.87, -0.48], [0, -0.43, -1.9]]}, {"site": "N2", "mean": -2.44, "tensor": [[-1.42, 0, 0], [0, -1.45, -0.17], [0, -0.11, -4.45]]}, {"site": "N3", "mean": -2.63, "tensor": [[-3.66, 1.19, -0.87], [0.78, -2.23, 0.35], [-0.96, 0.43, -1.99]]}]}, "ground_state": {"method": "r²SCAN", "program": "dft", "energy_above_hull_meV_per_atom": 1, "magnetic_order": "none"}, "run_times": {"this_property": ["HSE06 single point (16 atoms, 18 k-points): 12 s on 16 vCPUs (Intel Xeon).", "HSE06 DFPT permittivity and Born charges with their ground state (16 atoms, 18 k-points, further k-points of its own for the field's response): 56 s on 16 vCPUs (Intel Xeon).", "Together these used 18 vCPU-minutes."]}}